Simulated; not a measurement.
{"formula": "LaVO2(IO3)4·H2O", "space_group": "P2_1", "property": "spin–orbit splittings at the band edges", "method": {"name": "r²SCAN with spin–orbit coupling", "program": "dft", "known_error": "In our tests on 11 semiconductors with no atom heavier than tellurium, r²SCAN's split-off energies were typically 5% under the measured ones (in Carrier and Wei, arXiv:cond-mat/0403409), while its gaps are usually too narrow, and its spin splittings have had only one test against measurement (Sakano et al., arXiv:1205.3005)."}, "notes": ["The bands, and so the gap, were made self-consistent with spin–orbit coupling, with no atom moved.", "Coordinates of k are in the reciprocal axes of the conventional cell.", "The remaining notes are on the crystal's structure and ground state.", "A real form can lie above another if it is made at high pressure or temperature. DFT can also misrank two forms, as r²SCAN puts rutile above anatase, and hcp Co above bcc.", "In our tests on thirteen oxides of pentavalent V, the gap in r²SCAN was from 13% narrower than the measured one to 30% wider, and more often wider."], "caution": "The crystal's structure or ground state is in some doubt; see the notes after the results.", "structure": {"cell": {"a": 7.294, "b": 13.856, "c": 7.17, "beta": 116.47}, "sites": [["La", "2a", 0.0759, 0.0057, 0.3894], ["V", "2a", 0.4189, 0.6667, 0.1998], ["H", "2a", 0.2842, 0.287, 0.4661], ["H", "2a", 0.1789, 0.227, 0.2561], ["I", "2a", 0.1503, 0.1449, 0.8948], ["I", "2a", 0.2553, 0.747, 0.6775], ["I", "2a", 0.2539, 0.4394, 0.1655], ["I", "2a", 0.4751, 0.9115, 0.1947], ["O", "2a", 0.0394, 0.398, 0.9328], ["O", "2a", 0.0453, 0.6623, 0.5593], ["O", "2a", 0.1068, 0.8527, 0.5598], ["O", "2a", 0.0823, 0.0283, 0.7697], ["O", "2a", 0.2505, 0.2874, 0.3174], ["O", "2a", 0.2469, 0.7533, 0.9284], ["O", "2a", 0.2614, 0.5579, 0.0399], ["O", "2a", 0.1454, 0.1147, 0.138], ["O", "2a", 0.2647, 0.6985, 0.2989], ["O", "2a", 0.2838, 0.4721, 0.6724], ["O", "2a", 0.3913, 0.9253, 0.3961], ["O", "2a", 0.3931, 0.1062, 0.6143], ["O", "2a", 0.4133, 0.2886, 0.7315], ["O", "2a", 0.4282, 0.1381, 0.0021], ["O", "2a", 0.4592, 0.3847, 0.1257]], "relaxed_in": "r²SCAN", "starting_structure": "a measured one from the Crystallography Open Database"}, "values": {"r²SCAN_gap_without_the_coupling_eV": 3.11, "r²SCAN_gap_with_the_coupling_eV": 3.1, "valence_top_at": "near k = (0.37, 0, −0.42)", "conduction_bottom_at": "near k = (0.5, 0, −0.08)", "valence_spin_splitting_meV": 4, "valence_spin_splitting_coefficient_α_eV_Å": "under 0.05", "conduction_spin_splitting_meV": 4, "conduction_spin_splitting_coefficient_α_eV_Å": "under 0.05"}, "ground_state": {"method": "r²SCAN", "program": "dft", "energy_above_hull_meV_per_atom": 11, "magnetic_order": "none"}, "notes_on_the_results": {"notes": ["Without the coupling, neither edge is a threefold level that lies clear of the other bands, so no split-off energy is given.", "Spins at the valence edge: the band's two branches lie 4.1 meV apart. The edge lies 0.111 Å⁻¹ from the zone-boundary point k = (0.5, 0, −0.5), where time reversal makes them meet, and 1.0 meV higher than the band there. Near that point they have no splitting that is linear in k, or one with a coefficient under 0.05 eV Å. The fit gives about 0.022, which is too small to be resolved here.", "Spins at the conduction edge: the band's two branches lie 4.1 meV apart. The edge lies 0.082 Å⁻¹ from the zone-boundary point k = (0.5, 0, 0), where time reversal makes them meet, and under 1 meV lower than the band there. Near that point they have no splitting that is linear in k, or one with a coefficient under 0.05 eV Å. The fit gives about 0.025, which is too small to be resolved here.", "The remaining notes are on the crystal's structure and ground state.", "The crystal's relaxation moved far from the starting structure.", "The crystal lies 11 meV per atom above another structure of this formula, one from the Materials Project in space group P2_1 too but with its atoms arranged differently."]}, "run_times": {"this_property": ["r²SCAN+SOC single point with band energies (46 atoms, 18 k-points, with a search for the band edges over many further k-points): 3.5 min on 16 vCPUs (AMD EPYC)."]}}